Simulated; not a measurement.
{"formula": "BaTm2Te4", "space_group": "Pnma", "property": "band gap", "method": {"name": "HSE06, without phonons or spin–orbit coupling, but for the values that name the coupling", "program": "our DFT code", "known_error": "In our tests on six semiconductors with 4f electrons in the core, HSE06's gap was narrower than the measured one, mostly an edge of absorption, by 0.35 eV on average and by up to 0.6."}, "notes": ["Real 4f levels can lie within the gap, and absorb light below it.", "The remaining notes are on the crystal's structure and ground state.", "Tm is calculated as trivalent, with its 4f electrons held in the core, so their moment and levels are left out. Its PAW file is pslibrary's, regenerated with an added f projector that was set by agreement with VASP.", "Tm's empty 4f level may really lie below the conduction band, and narrow the gap.", "The ground state's values with spin–orbit coupling are our DFT code's without it, plus the changes that VASP finds in r²SCAN, since our DFT code can't add it with our PAW files that hold 4f electrons in the core."], "caution": "The crystal's structure or ground state is in some doubt; see the notes after the results.", "values": {"band_gap_eV": 1.34, "gap_type": "direct", "valence_top_at": "Γ", "conduction_bottom_at": "Γ", "least_direct_gap_eV": 1.34, "band_gap_with_spin_orbit_eV": 1.11, "least_direct_gap_with_spin_orbit_eV": 1.11}, "structure": {"cell": {"a": 13.605, "b": 4.403, "c": 16.011}, "sites": [["Ba", "4c", 0.2381, 0.25, 0.1702], ["Tm", "4c", 0.0577, 0.25, 0.3903], ["Tm", "4c", 0.0815, 0.25, 0.9037], ["Te", "4c", 0.0909, 0.25, 0.5754], ["Te", "4c", 0.296, 0.25, 0.8426], ["Te", "4c", 0.3742, 0.25, 0.5286], ["Te", "4c", 0.472, 0.25, 0.2842]], "relaxed_in": "r²SCAN+rVV10", "starting_structure": "a measured one from the Crystallography Open Database"}, "ground_state": {"method": "r²SCAN+rVV10", "program": "our DFT code", "energy_above_hull_meV_per_atom": 0, "band_gap_eV": 1.03, "band_gap_with_spin_orbit_eV": 0.79, "magnetic_order_without_4f_moments": "none"}, "notes_on_the_results": {"notes": ["The gap with spin–orbit coupling is HSE06's, less the 0.23 eV that the coupling takes from the gap in VASP's r²SCAN on this structure. That is only an estimate, and may be too wide, since VASP's band edges weren't searched for. The least direct gap with it is estimated in the same way. The coupling can't be added in our DFT code, since our PAW files with 4f electrons in the core are only scalar-relativistic.", "The remaining notes are on the crystal's structure and ground state.", "The ground state's band edges weren't searched for again with spin–orbit coupling, so its gap with that may be too wide."]}, "run_times": {"this_property": ["Our DFT code, HSE06 single point with band energies (28 atoms, 6 k-points, bands at 4 k-points): 5.6 min on 32 vCPUs (AMD EPYC)."]}}